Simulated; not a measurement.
{"subject": "A substitution in water: the P–O bond of CCO[PH:1](=O)[O:2]CC, attacked in water by OH⁻, with 3 further water molecules", "context": "The etchant is met in TMAH, KOH and ammonia baths. Clusters and etchants are crossed systematically, so this needn't be a workable etch, and one step's rate isn't a film's etch rate.", "cluster_smiles": "CCO[PH:1](=O)[O:2]CC", "etchant_smiles": "[OH-:3]", "numbered_atoms": "1 is the centre, 2 leaves it, and 3 or an atom like it attacks. Protons on N, O, S and halogens are free to move, so the names are of the starting forms.", "total_charge": -1, "method": {"search": "A learned potential (OrbMol-v2), with a correction for the solvent that we fitted to DFT, searched at random for the complexes, intermediates and saddles, with protons passing directly or by way of the other molecules. It kept only paths on which the named etchant breaks the named bond, though a water may bind the centre too, and which leave the cluster's other bonds whole. So an attack by another of the molecules, on another bond or on a capping group may be faster. Most of that search ran on a quicker network that we taught to copy the potential, which then refined the lowest. All structures are closed shells, so no path by way of radicals, or of the solid's own electrons and holes, was searched.", "structures_and_vibrations": "B3LYP-D4 in PySCF, in a C-PCM continuum of water with SMD's radii (but at least 2 Å for metals), then converged the lowest candidates, followed each saddle downhill to both its ends by relaxations in short steps, and gave the vibrations, by differences of its forces. Its basis is def2-SVP on H to F, and def2-TZVP on heavier atoms without the main groups' f functions, with diffuse functions on N, chalcogens and halogens. Every structure, vibration and energy here is from DFT or beyond. ", "energies": "Final energies are single points by PySCF, in the def2-TZVPD basis with density fitting, in SMD's continuum of water at 25 °C, with SMD18's radii for Br and I and at least 2 Å for each metal. Elements past Kr have def2's scalar-relativistic core potentials, and there is no other relativity, no spin–orbit coupling and no counterpoise correction. The second continuum is C-PCM, with 1.2 times the van der Waals radii (1.32 Å for H, and at least 2.4 Å for metals) and no surface tensions. The values in a vacuum are on the same structures. There most ions with two or more negative charges don't bind their last electrons, which only the basis holds in. CCSD(T) is a composite estimate of its basis limit in a vacuum, with ωB97M-V's solvation energy added: Hartree–Fock in quadruple zeta, MP2's correlation extrapolated from triple and quadruple zeta (both by PySCF), and Psi4's DLPNO-CCSD(T) less its local MP2 in triple zeta, with its normal cut-offs, but for a tight one on pairs and looser ones on triples. The bases are jun-cc-pV(n+d)Z for H, B to F and Al to Cl, cc-pwCVnZ for the d block, and aug-cc-pwCVnZ less its highest diffuse shell for the heavier p block, with core potentials from Cu on. The d block's outer cores and the heavier p block's d shells are correlated, and other cores are frozen. On 14 small reactions of ours, the local approximation was 0.014 eV (0.6% of their mean size) from canonical CCSD(T) on average, and at most 0.04 eV (3%), and bound every complex a little too weakly.", "charges_and_bond_orders": "Charges, Wiberg's bond orders (both in intrinsic atomic orbitals) and frontier levels are ωB97M-V's in SMD. Atoms are numbered by their lines in that point's own structure, and angles are in degrees.", "free_energies": "A free energy adds to each method's energy the zero-point and thermal terms of a rigid rotor and harmonic oscillator, with Grimme's free-rotor entropy for soft modes, at 1 mol/L. Each state is the lowest arrangement that was found for it, with no symmetry number or entropy of conformers, so values are for one bond. Changes of conformer and of hydrogen bonds, the moves of protons away from an intermediate's centre or within the reactants' and products' complexes, and a metal's uptake of water are all taken to be fast.", "barriers_and_rates": "The barrier is the largest rise in free energy along the path, from the separate reactants, their complex, or any intermediate that is reached before that rise's top. B3LYP-D4, with estimated thermal terms, judges which minima off the path are so reached. But where such a minimum seemed deep enough to raise the barrier, and its way in lay within about 30 kJ/mol of that top, ωB97M-V at 25 °C settles it for all methods. Every method's barrier is along the path that is lowest by ωB97M-V, which needn't be its own lowest. Rates are Eyring's, with no tunnelling or recrossing. The continuum is that of pure water at 25 °C at every temperature, which is a rough stand-in for a hot or concentrated bath, and its own entropy is counted in the energy. Bringing molecules together costs a gas's entropy here, so a barrier from the separate reactants probably grows too fast with temperature, by roughly 15 kJ/mol in 100 K, and these rates give no reliable activation energy."}, "known_errors": "These calculations missed their check against measurements, in every method. On 31 measured rates of molecules in water, ωB97M-V's barriers are 13 kJ/mol (17%) off on average, which is over a hundredfold in rate. It orders 49 of 53 clearly different pairs of molecules' rates rightly, but its differences are about as far off as the measured ones are large. Against 19 etch rates of Si, Ge and their compounds, each taken as one site's barrier, it's 27 kJ/mol (30%) off, and orders only 16 of 21 clear pairs rightly, so it doesn't predict selectivities. Its 22 activation energies are 30 kJ/mol (51%) too low on average. No molecule tested an oxidation, fluoride's attack on Si, or any bond of Si or Ge but Si–O, and nothing tested HfO₂, ZrO₂, a low-k film or any III–V compound but AlN. For 11 hydrolyses on phosphorus, ωB97M-V's barriers are 12 kJ/mol (12%) off on average. Water's own path also runs in such a bath, so a barrier above water's doesn't mean that this etchant slows the step. In our own tests, three new searches in place of the one, with an earlier and less thorough way of following them up, moved 102 barriers by 4 kJ/mol (6%) on average, 13 of them by over 10, and by at most 26. Converging and vibrating the structures again in a triple-zeta basis on every atom moved 21 smaller cases' barriers by 1.2 kJ/mol (1.4%) on average, and by at most 4. The forces leave out the grid's response. Adding it, on a finer grid, moved 34 structures' free energies by 0.3 kJ/mol on average (0.4% of a typical barrier), and by at most 3.", "separate_reactants": {"about": "The zero of every level is the cluster alone at 1 mol/L, and the etchant together with its waters at 1 mol/L, each in the continuum.", "cluster": {"centre": "P4", "centre's_charge": 1.97, "centre's_neighbours": [{"atoms": "P4–O6", "group": "O(C), which leaves", "length_ang": 1.584, "bond_order": 0.76, "charge": -0.73, "hydrogen_bonds_accepted": 0}, {"atoms": "P4–O3", "group": "O(C)", "length_ang": 1.58, "bond_order": 0.79, "charge": -0.72, "hydrogen_bonds_accepted": 0, "angle_from_the_leaving_atom": 108}, {"atoms": "P4–O5", "group": "O", "length_ang": 1.479, "bond_order": 1.21, "charge": -1.07, "hydrogen_bonds_accepted": 0, "angle_from_the_leaving_atom": 110}, {"atoms": "P4–H14", "group": "H", "length_ang": 1.395, "bond_order": 0.82, "charge": -0.09, "angle_from_the_leaving_atom": 106}], "highest_filled_eV": -11.055, "lowest_empty_eV": 1.155}, "etchant_with_its_waters": {"molecules": "OH⁻ + 3 H₂O", "highest_filled_eV": -9.85}}, "mechanism": "associative: the centre takes a new group, and the bond breaks afterwards", "lowest_path_found": [{"point": "the reactants' complex", "molecules": "C₄H₁₁PO₃ + OH⁻ + 3 H₂O", "free_energy_at_25_C_kJ_per_mol": {"ωB97M-V": 29.8, "PBE0-D3(BJ)": 30.5, "r²SCAN-D4": 26.9, "LC-ωPBE-D3(BJ)": 35.7, "CCSD(T)": 30.7, "ωB97M-V in C-PCM": 36.3}, "energy_without_thermal_terms_by_ωB97M-V_kJ_per_mol": -34.8, "centre": "P4", "centre's_charge": 1.98, "centre's_neighbours": [{"atoms": "P4–O6", "group": "O(C), which leaves", "length_ang": 1.575, "bond_order": 0.78, "charge": -0.7, "hydrogen_bonds_accepted": 1}, {"atoms": "P4–O3", "group": "O(C)", "length_ang": 1.583, "bond_order": 0.76, "charge": -0.71, "hydrogen_bonds_accepted": 1, "angle_from_the_leaving_atom": 103}, {"atoms": "P4–O5", "group": "O", "length_ang": 1.479, "bond_order": 1.2, "charge": -1.03, "hydrogen_bonds_accepted": 1, "angle_from_the_leaving_atom": 112}, {"atoms": "P4–H18", "group": "H", "length_ang": 1.397, "bond_order": 0.81, "charge": -0.1, "angle_from_the_leaving_atom": 107}]}, {"point": "saddle 1", "what": "Between the two ends of its descents, P4–O11 forms.", "unstable_mode_per_cm": "177i", "that_mode_mostly_changes": ["P4–O11"], "free_energy_at_25_C_kJ_per_mol": {"ωB97M-V": 66.4, "PBE0-D3(BJ)": 70.9, "r²SCAN-D4": 64.5, "LC-ωPBE-D3(BJ)": 73.6, "CCSD(T)": 71.2, "ωB97M-V in C-PCM": 66.1}, "energy_without_thermal_terms_by_ωB97M-V_kJ_per_mol": -1.5, "centre": "P4", "centre's_charge": 1.92, "centre's_neighbours": [{"atoms": "P4–O6", "group": "O(C), which leaves", "length_ang": 1.599, "bond_order": 0.76, "charge": -0.71, "hydrogen_bonds_accepted": 0}, {"atoms": "P4–O3", "group": "O(C)", "length_ang": 1.649, "bond_order": 0.68, "charge": -0.74, "hydrogen_bonds_accepted": 0, "angle_from_the_leaving_atom": 96}, {"atoms": "P4–O5", "group": "O", "length_ang": 1.501, "bond_order": 1.1, "charge": -1.06, "hydrogen_bonds_accepted": 1, "angle_from_the_leaving_atom": 116}, {"atoms": "P4–O11", "group": "OH", "length_ang": 2.181, "bond_order": 0.25, "charge": -0.9, "hydrogen_bonds_accepted": 2, "angle_from_the_leaving_atom": 87}, {"atoms": "P4–H18", "group": "H", "length_ang": 1.385, "bond_order": 0.82, "charge": -0.09, "angle_from_the_leaving_atom": 115}], "other_imaginary_modes_counted_as_real_per_cm": ["56i"]}, {"point": "intermediate 1", "what": "an adduct", "molecules": "C₄H₁₂PO₄⁻ + 3 H₂O", "free_energy_at_25_C_kJ_per_mol": {"ωB97M-V": 43.6, "PBE0-D3(BJ)": 45.5, "r²SCAN-D4": 39.9, "LC-ωPBE-D3(BJ)": 50.2, "CCSD(T)": 48.2, "ωB97M-V in C-PCM": 41.5}, "energy_without_thermal_terms_by_ωB97M-V_kJ_per_mol": -34.3, "centre": "P4", "centre's_charge": 1.91, "centre's_neighbours": [{"atoms": "P4–O6", "group": "O(C), which leaves", "length_ang": 1.818, "bond_order": 0.48, "charge": -0.73, "hydrogen_bonds_accepted": 1}, {"atoms": "P4–O3", "group": "O(C)", "length_ang": 1.73, "bond_order": 0.58, "charge": -0.77, "hydrogen_bonds_accepted": 0, "angle_from_the_leaving_atom": 167}, {"atoms": "P4–O5", "group": "O", "length_ang": 1.521, "bond_order": 1.03, "charge": -1.08, "hydrogen_bonds_accepted": 1, "angle_from_the_leaving_atom": 92}, {"atoms": "P4–O9", "group": "OH", "length_ang": 1.619, "bond_order": 0.75, "charge": -0.88, "hydrogen_bonds_accepted": 0, "angle_from_the_leaving_atom": 92}, {"atoms": "P4–H18", "group": "H", "length_ang": 1.4, "bond_order": 0.79, "charge": -0.14, "angle_from_the_leaving_atom": 84}]}, {"point": "saddle 2", "what": "Between the two ends of its descents, P4–O6 breaks, H24 moves from O9 to O10 and H26 moves from O10 to O6.", "unstable_mode_per_cm": "132i", "that_mode_mostly_changes": ["P4–O6"], "free_energy_at_25_C_kJ_per_mol": {"ωB97M-V": 52.9, "PBE0-D3(BJ)": 53.7, "r²SCAN-D4": 45.8, "LC-ωPBE-D3(BJ)": 60.0, "CCSD(T)": 58.5, "ωB97M-V in C-PCM": 50.4}, "energy_without_thermal_terms_by_ωB97M-V_kJ_per_mol": -19.4, "centre": "P4", "centre's_charge": 1.92, "centre's_neighbours": [{"atoms": "P4–O6", "group": "O(C), which leaves", "length_ang": 2.147, "bond_order": 0.27, "charge": -0.72, "hydrogen_bonds_accepted": 2}, {"atoms": "P4–O3", "group": "O(C)", "length_ang": 1.653, "bond_order": 0.67, "charge": -0.75, "hydrogen_bonds_accepted": 0, "angle_from_the_leaving_atom": 164}, {"atoms": "P4–O5", "group": "O", "length_ang": 1.505, "bond_order": 1.08, "charge": -1.06, "hydrogen_bonds_accepted": 1, "angle_from_the_leaving_atom": 88}, {"atoms": "P4–O9", "group": "OH", "length_ang": 1.601, "bond_order": 0.78, "charge": -0.87, "hydrogen_bonds_accepted": 0, "angle_from_the_leaving_atom": 86}, {"atoms": "P4–H18", "group": "H", "length_ang": 1.39, "bond_order": 0.81, "charge": -0.1, "angle_from_the_leaving_atom": 75}], "other_changing_bonds": [{"atoms": "O6–H26", "length_ang": 1.624, "bond_order": 0.15}, {"atoms": "O10–H24", "length_ang": 1.748, "bond_order": 0.11}]}, {"point": "the products' complex", "molecules": "C₂H₆PO₃⁻ + C₂H₆O + 3 H₂O", "free_energy_at_25_C_kJ_per_mol": {"ωB97M-V": -67.1, "PBE0-D3(BJ)": -66.7, "r²SCAN-D4": -68.9, "LC-ωPBE-D3(BJ)": -61.1, "CCSD(T)": -68.1, "ωB97M-V in C-PCM": -68.4}, "energy_without_thermal_terms_by_ωB97M-V_kJ_per_mol": -141.7, "centre": "P4", "centre's_charge": 1.96, "centre's_neighbours": [{"atoms": "P4–O6", "group": "OH(C), which leaves", "length_ang": 3.696, "bond_order": 0, "charge": -0.64, "hydrogen_bonds_accepted": 1}, {"atoms": "P4–O3", "group": "O(C)", "length_ang": 1.609, "bond_order": 0.71, "charge": -0.74, "hydrogen_bonds_accepted": 0}, {"atoms": "P4–O5", "group": "O", "length_ang": 1.509, "bond_order": 1.04, "charge": -1.05, "hydrogen_bonds_accepted": 2}, {"atoms": "P4–O9", "group": "O", "length_ang": 1.505, "bond_order": 1.07, "charge": -1.08, "hydrogen_bonds_accepted": 1}, {"atoms": "P4–H18", "group": "H", "length_ang": 1.403, "bond_order": 0.8, "charge": -0.15}]}], "barrier": {"at_25_C_kJ_per_mol": {"ωB97M-V": 66.4, "PBE0-D3(BJ)": 70.9, "r²SCAN-D4": 64.5, "LC-ωPBE-D3(BJ)": 73.6, "CCSD(T)": 71.2, "ωB97M-V in C-PCM": 66.1}, "range_over_the_methods_kJ_per_mol": 9.1, "that_range_as_percent_of_ωB97M-V's_barrier": 14, "by_ωB97M-V_it_runs": "from the separate reactants to saddle 1", "its_parts_by_ωB97M-V_kJ_per_mol": {"energy_in_a_vacuum": -55.1, "the_continuum": 53.6, "zero_point_energy": 11.7, "thermal_enthalpy": -1.6, "minus_T_times_entropy": 57.9}, "the_same_rise_by_the_structures'_B3LYP-D4_kJ_per_mol": 75.9}, "rates": [{"celsius": 25, "barrier_by_ωB97M-V_kJ_per_mol": 66.4, "log10_of_the_rate_per_second_with_1_mol_per_L_of_etchant": {"ωB97M-V": 1.2, "PBE0-D3(BJ)": 0.4, "r²SCAN-D4": 1.5, "LC-ωPBE-D3(BJ)": -0.1, "CCSD(T)": 0.3, "ωB97M-V in C-PCM": 1.2}, "log10_of_the_dilute_rate_constant_from_the_separate_reactants_by_ωB97M-V_L_per_mol_s": 1.2}, {"celsius": 80, "barrier_by_ωB97M-V_kJ_per_mol": 77.3, "log10_of_the_rate_per_second_with_1_mol_per_L_of_etchant": {"ωB97M-V": 1.4, "PBE0-D3(BJ)": 0.8, "r²SCAN-D4": 1.7, "LC-ωPBE-D3(BJ)": 0.4, "CCSD(T)": 0.7, "ωB97M-V in C-PCM": 1.5}}], "net_reaction": {"about": "That bond's reaction with the neutral reagent, between separate molecules in the continuum with no explicit water, each at 1 mol/L but for water, which is pure. Against eight measured equilibria, ωB97M-V's net reactions are 28 kJ/mol (109%) too favourable for the four in which HF replaces a borate's OH, and 6 (47%) off on average for the rest.", "smiles": "CCO[PH](=O)OCC + O >> CCO + CCO[PH](=O)O", "free_energy_at_25_C_kJ_per_mol": {"ωB97M-V": -2.9, "PBE0-D3(BJ)": -3.9, "r²SCAN-D4": -3.9, "LC-ωPBE-D3(BJ)": -2.2, "CCSD(T)": -0.8, "ωB97M-V in C-PCM": -5.0}, "energy_without_thermal_terms_by_ωB97M-V_kJ_per_mol": 11.8}, "starts_in_the_search": 9115, "series": ["CCO[PH:1](=O)[O:2]CC with each etchant"], "structures_ang": {"the separate cluster": ["C 1.199 1.313 1.410", "C -0.090 2.078 1.197", "O -1.121 1.257 0.568", "P -1.169 0.896 -0.970", "O -0.802 1.988 -1.898", "O -0.235 -0.361 -1.214", "C -0.360 -1.584 -0.429", "C 0.434 -2.672 -1.114", "H 1.666 1.032 0.453", "H 1.025 0.401 2.001", "H 1.906 1.954 1.960", "H -0.536 2.389 2.150", "H 0.062 2.971 0.574", "H -2.476 0.422 -1.073", "H -1.427 -1.846 -0.356", "H 0.022 -1.376 0.581", "H 0.364 -3.599 -0.524", "H 0.043 -2.872 -2.124", "H 1.496 -2.392 -1.193"], "the reactants' complex": ["C -0.227 -3.459 0.551", "C -0.887 -2.514 -0.425", "O -0.677 -1.144 0.045", "P -1.558 0.057 -0.491", "O -1.492 0.302 -1.949", "O -1.025 1.287 0.336", "C -0.986 1.296 1.801", "C -0.921 2.730 2.267", "O 0.983 -0.452 -3.229", "O 2.619 0.809 -1.598", "O 2.164 -0.508 0.620", "O 1.118 2.871 -0.986", "H -0.671 -3.366 1.553", "H -0.368 -4.493 0.202", "H 0.854 -3.261 0.619", "H -0.450 -2.588 -1.431", "H -1.971 -2.694 -0.493", "H -2.851 -0.207 -0.030", "H -1.889 0.786 2.172", "H -0.101 0.721 2.107", "H -0.022 3.230 1.877", "H -1.811 3.292 1.945", "H -0.877 2.749 3.367", "H 0.120 -0.212 -2.842", "H 1.653 0.023 -2.641", "H 3.537 0.961 -1.862", "H 1.229 -0.751 0.509", "H 2.389 -0.006 -0.231", "H 0.380 2.432 -0.531", "H 1.738 2.109 -1.235"], "saddle 1": ["C -2.528 -1.633 2.783", "C -1.991 -0.588 1.825", "O -0.595 -0.835 1.596", "P 0.262 0.017 0.475", "O -0.003 1.463 0.777", "O -0.494 -0.591 -0.797", "C -0.746 0.104 -2.038", "C -2.115 -0.299 -2.543", "O 2.053 2.787 2.094", "O 3.898 1.313 0.584", "O 1.868 0.593 -0.884", "O 2.469 -1.624 -2.164", "H -2.421 -2.645 2.363", "H -1.993 -1.596 3.745", "H -3.597 -1.450 2.976", "H -2.115 0.426 2.240", "H -2.531 -0.626 0.863", "H 1.415 -0.658 0.843", "H 0.043 -0.172 -2.752", "H -0.693 1.188 -1.864", "H -2.172 -1.388 -2.702", "H -2.314 0.200 -3.504", "H -2.902 -0.007 -1.830", "H 2.807 2.355 1.633", "H 4.507 1.815 0.024", "H 3.130 1.042 -0.027", "H 1.622 1.325 -1.467", "H 1.274 2.363 1.667", "H 1.637 -2.116 -2.215", "H 2.223 -0.761 -1.700"], "intermediate 1": ["C -3.288 -3.015 1.043", "C -2.025 -2.174 1.123", "O -2.169 -1.018 0.306", "P -0.886 0.123 0.098", "O -0.554 0.362 1.563", "O 0.224 1.459 -0.438", "C 0.186 1.853 -1.799", "C 0.691 3.279 -1.956", "O -0.022 -0.979 -0.716", "O 2.703 1.377 0.564", "O 1.773 -0.167 2.718", "O 2.622 -0.619 -1.286", "H -3.477 -3.347 0.009", "H -3.193 -3.910 1.679", "H -4.165 -2.442 1.386", "H -1.154 -2.769 0.793", "H -1.835 -1.875 2.170", "H -1.850 0.826 -0.633", "H 0.796 1.166 -2.417", "H -0.854 1.780 -2.176", "H 0.067 3.982 -1.382", "H 1.730 3.370 -1.600", "H 0.666 3.580 -3.016", "H 0.919 -0.737 -0.924", "H 2.560 0.859 1.387", "H 1.774 1.498 0.219", "H 0.885 -0.019 2.282", "H 1.963 -1.108 2.592", "H 3.085 -1.413 -0.980", "H 2.829 0.078 -0.611"], "saddle 2": ["C -3.453 -2.495 1.671", "C -2.028 -2.112 1.323", "O -2.023 -0.791 0.763", "P -0.624 -0.024 0.331", "O 0.253 -0.106 1.551", "O 0.804 1.325 -0.534", "C 0.288 2.269 -1.439", "C 0.299 1.795 -2.891", "O -0.262 -1.020 -0.869", "O 2.371 -0.553 -1.394", "O 2.287 2.509 1.273", "O 2.715 -1.214 1.347", "H -4.094 -2.487 0.775", "H -3.475 -3.509 2.101", "H -3.879 -1.797 2.410", "H -1.602 -2.821 0.593", "H -1.389 -2.130 2.222", "H -1.362 1.104 -0.008", "H -0.757 2.531 -1.157", "H 0.863 3.213 -1.355", "H -0.110 2.575 -3.556", "H 1.324 1.567 -3.225", "H -0.311 0.886 -3.015", "H 0.678 -0.938 -1.185", "H 2.679 -0.895 -0.527", "H 1.923 0.313 -1.135", "H 2.020 2.143 2.128", "H 1.696 2.036 0.603", "H 3.343 -0.590 1.740", "H 1.826 -0.786 1.459"], "the products' complex": ["C -2.527 2.180 -0.390", "C -2.511 0.675 -0.548", "O -1.211 0.280 -1.041", "P -0.869 -1.253 -1.392", "O 0.613 -1.280 -1.674", "O 2.262 0.074 0.055", "C 1.652 1.267 0.558", "C 1.575 2.369 -0.486", "O -1.414 -2.171 -0.331", "O 2.085 -1.963 1.901", "O -0.680 -1.848 2.249", "O 1.976 -3.451 -0.521", "H -1.750 2.507 0.319", "H -3.507 2.502 -0.004", "H -2.352 2.681 -1.355", "H -3.283 0.340 -1.261", "H -2.692 0.171 0.415", "H -1.574 -1.481 -2.584", "H 2.267 1.590 1.414", "H 0.645 1.033 0.946", "H 0.969 2.052 -1.349", "H 1.106 3.268 -0.053", "H 2.580 2.643 -0.846", "H 1.658 -0.351 -0.603", "H 2.223 -1.193 1.298", "H 1.119 -1.930 2.096", "H -0.971 -1.943 1.303", "H -0.949 -0.953 2.503", "H 2.068 -3.074 0.381", "H 1.491 -2.745 -1.001"]}, "run_times": ["search by a learned potential (OrbMol-v2) plus a model of solvation (30 atoms): 877 s on 32 vCPUs (AMD EPYC).", "convergence of saddles, with the descents to their ends, by B3LYP-D4 in C-PCM water, in PySCF, 2 runs (30 atoms): 716 to 779 s each on 8 vCPUs (AMD EPYC).", "relaxation of the lowest candidates by B3LYP-D4 in C-PCM water, in PySCF, 3 runs (30 atoms): 473 to 629 s each on 8 vCPUs (AMD EPYC).", "vibrations by B3LYP-D4 in C-PCM water, in PySCF, 6 runs (19 to 30 atoms): 243 to 1,263 s each on 16 vCPUs (AMD EPYC, Intel Xeon).", "search by a learned potential (OrbMol-v2) plus a model of solvation, 3 runs (11 to 19 atoms): 126 to 298 s each on 16 vCPUs (AMD EPYC).", "relaxation of the lowest candidates by B3LYP-D4 in C-PCM water, in PySCF, 5 runs (3 to 19 atoms): 17 to 293 s each on 4 vCPUs (AMD EPYC).", "vibrations by B3LYP-D4 in C-PCM water, in PySCF, 4 runs (3 to 13 atoms): 7 to 240 s each on 4 vCPUs (AMD EPYC).", "search by a learned potential (OrbMol-v2) plus a model of solvation, 2 runs (3 to 9 atoms): 10 to 18 s each on 4 vCPUs (AMD EPYC).", "def2-TZVPD single points in PySCF, in four functionals in SMD water, and in ωB97M-V also in C-PCM and a vacuum, 10 runs (3 to 30 atoms): 18 to 1,397 s each on 4 vCPUs (AMD EPYC, Intel Xeon)."]}